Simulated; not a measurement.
{"formula": "CaNb2O6", "space_group": "Pbcn", "property": "surface energy and band edges", "of": {"face": "(1 0 0)", "termination": "half a plane of Ca, with O at 1.33 Å beneath it as cut"}, "method": {"name": "r²SCAN on a slab, with HSE06 for the band edges that are marked so", "program": "dft", "known_error": "In our tests on ten faces, ionisation energies were on average 0.4 eV off in HSE06 and 0.8 in r²SCAN, and up to 1.1 and 1.7 too low (MgO), and seven faces' affinities 0.3 and 0.4 eV off on average, and up to 0.9 and 1.2; the surface energy is untested."}, "notes": ["The cut leaves half of one plane on each side, and a face that ends in a whole plane can have very different values.", "The cut breaks 26.5 Ca–O (2.35 to 2.80 Å) bonds per nm², for the two new faces together.", "The slab is bare and stoichiometric. A learned potential (PET-OMat) chose its cut and starting positions, from which r²SCAN relaxed it, with its middle held. A reconstruction may have been missed.", "The remaining notes are on the crystal's structure and ground state.", "In a wide-gap oxide of Ti, V, Nb, Ta, Mo or W, the gap in r²SCAN is typically 0 to 15% below the measured edge of absorption, by our tests."], "values": {"surface_energy_J_per_m2": 1.33, "ionisation_energy_eV": 3.96, "electron_affinity_eV": -0.26, "ionisation_energy_hse06_eV": 4.69, "electron_affinity_hse06_eV": -0.65, "tensile_surface_stress_averaged_over_directions_N_per_m": -1.7, "outer_atoms_move_out_from_slab_middle_A": {"Ca": -0.47}}, "structure": {"cell": {"a": 15.001, "b": 5.784, "c": 5.218}, "sites": [["Ca", "4c", 0, 0.2221, 0.25], ["Nb", "8d", 0.1651, 0.3138, 0.7009], ["O", "8d", 0.0884, 0.0986, 0.5954], ["O", "8d", 0.0997, 0.4304, 0.9916], ["O", "8d", 0.243, 0.3599, 0.3766]], "relaxed_in": "r²SCAN", "starting_structure": "a measured one from the Crystallography Open Database", "slab": {"atoms": 72, "thickness_A": 30.0, "surface_cell": {"a": 5.22, "b": 5.78, "gamma": 90.0}}}, "ground_state": {"method": "r²SCAN", "program": "dft", "energy_above_hull_meV_per_atom": 0, "magnetic_order": "none"}, "notes_on_the_results": {"notes": ["The slab's lowest empty level lies 0.5 eV below the crystal's conduction band. It isn't counted as a state of the face, since it is bound by under 0.7 eV, if at all, and so probably spreads into the vacuum.", "Another cut of this face gives 1.51 J/m²."]}, "run_times": {"this_property": ["The learned potential PET-OMat, first guess at the structure, which DFT may not use (36 atoms): 11 s on 4 vCPUs (Intel Xeon).", "The learned potential PET-OMat, screening and relaxations of candidate slabs, 4 runs: from 1.9 min (at most 128 atoms, 1 face) to 12 min (at most 128 atoms, 12 faces) on 16 vCPUs, summing to 21 min.", "r²SCAN relaxation in a fixed cell, 8 runs (cell with vacuum): from 86 s (36 atoms, 12 k-points, 7 steps) to 9.4 min (108 atoms, 8 k-points, 6 steps) on 16 vCPUs (AMD EPYC), summing to 34 min.", "r²SCAN single point, 10 runs (cell with vacuum): from 14 s (36 atoms, 9 k-points) to 2.0 min (108 atoms, 8 k-points) on 16 vCPUs, summing to 10 min.", "r²SCAN single point, 5 runs (36 atoms): from 36 s (32 k-points) to 73 s (16 k-points, cell with vacuum) on 4 vCPUs (AMD EPYC), summing to 3.9 min.", "r²SCAN single point with band energies, 4 runs (cell with vacuum): from 2.1 min (72 atoms, 16 k-points, bands at 38 k-points) to 6.4 min (108 atoms, 8 k-points, bands at 22 k-points) on 16 vCPUs (AMD EPYC), summing to 18 min.", "r²SCAN single point with band energies, 2 runs (36 atoms, bands at 1 k-point): 9 s (12 k-points) and 34 s (18 k-points) on 4 vCPUs (AMD EPYC).", "HSE06 single point with band energies (36 atoms, 12 k-points, bands at 1 k-point): 2.6 min on 16 vCPUs (AMD EPYC).", "HSE06 single point, 4 runs (cell with vacuum): from 3.9 min (36 atoms, 9 k-points) to 19 min (72 atoms, 3 k-points) on 16 vCPUs (AMD EPYC), summing to 35 min.", "Together these used 32 vCPU-hours.", "These runs were for 4 cuts of its faces together."]}}